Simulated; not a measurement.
{"material": "W(110) on YF₃(001) (β-YF₃ structure)", "family": "metal films on oxides and halides", "design": {"metal": "W(110)", "substrate": "YF3(001)"}, "interface": "W(110) on YF₃(001) (β-YF₃ structure)", "metal_structure": "bcc", "model": "A clean film on a clean face, at 0 K. It is strained to a common cell with at least six of its atoms to a layer, and never to a smaller one or a multiple of that, even where the two lattices match, so it usually meets the face at many different sites. The work of adhesion is the work to part them, or twice the metal's surface energy if that is less. The contact angle follows from it by the Young–Dupré equation.", "method": "r²SCAN+rVV10 with PAW at 450 eV, in the DFT code. The learned potential PET-MAD searched for the face's reconstruction and the film's placing, and DFT relaxed the lowest that it found, with the ceramic's lower half held and the film's outer layers rigid. There is no dipole correction. Each material's crystal and surface energy, and an insulator's band edges, were calculated once beforehand, and aren't among this design's timed runs.", "check_against_measurements": {"summary": "The work of adhesion was compared with published wetting, mostly read at second hand (Harding 1970, Ogino 1973, Li 1992, Gladkikh 2015, and others). Nearly all is of liquid drops, whose works were divided by 0.78, the median ratio of the liquids' measured tensions to the calculated surface energies. On 46 pairs, changes were 0.73 J/m² off, against 0.84 for predicting none, but changes of substrate alone were no better than predicting none, and Fe, Co and Ni on silica came out about 1 J/m² too low. So the least change is supported only for a change of metal. A single contact angle, fitted to all pairs, does better, at 0.60. Pairs that reacted in the laboratory were left out, though some are allowed here, such as Ti on MgO. The angle was not scored, and the height and the barrier are unchecked. Three pairs that were found later, on Y₂O₃ and BaTiO₃, were missed by 0.4 to 0.6 J/m², and leave those figures nearly as they are. Only 16 of the listed crystals were compared, so the rest are unchecked, as are films of Sb, Bi and compounds.", "properties": {"work of adhesion": {"bar": "missed, with an error in a change of 0.73 J/m² where at most 0.45 was allowed, and 73% of signs right where 80% were needed", "least_change_taken_as_resolved": "0.8 J/m²"}}, "failed": {"a work of adhesion's change between two substrates": "an error in a change of 0.68 J/m², against a bar of 0.45 and 0.60 for predicting no change"}}, "work_of_adhesion_J_per_m2": 0.92, "work_to_part_J_per_m2": 0.92, "work_to_part_before_sides_relax_J_per_m2": 1.54, "work_to_part_by_PET_MAD_J_per_m2": 0.58, "contact_angle_degrees": 140, "metal_surface_energy_J_per_m2": 3.91, "ceramic_surface_energy_mean_of_both_faces_J_per_m2": 1.05, "first_layer_above_highest_ceramic_atom_angstrom": 2.07, "first_layer_to_nearest_ceramic_atom": {"W–F": {"least_angstrom": 2.12, "mean_angstrom": 2.83}, "W–Y": {"least_angstrom": 3.16, "mean_angstrom": 3.51}}, "in_the_top_angstrom_of_a_cell_of_the_bare_face": "3 F and 1 Y", "area_angstrom2": 87.0, "film_principal_strains": [0.0197, 0.0066], "angle_as_laid_between_film_shortest_in_plane_bond_and_face_shortest_repeat_degrees": 55.1, "k_mesh": [4, 2, 1], "electron_barrier_with_HSE06_edges_eV": 3.68, "ceramic_HSE06_gap_on_its_mesh_eV": 10.32, "barrier_range_over_the_middle_atoms_eV": 1.05, "barrier_definition": "The bulk's HSE06 conduction edge, lined up on the electrostatic potential at the slab's middle atoms, less the slab's r²SCAN+rVV10 Fermi level. The range is the span of those atoms' line-ups. That span is between single sites of a thin, relaxed slab, and isn't the mean's error. In 173 test designs the innermost atoms alone moved the mean by at most about 0.25 eV.", "bulk_HSE06_and_r2SCAN_edges_seconds_on_16_CPUs": 31, "crystals": ["YF₃ is indexed in Pnma, with a = 6.364 Å, b = 6.838 Å, c = 4.347 Å, as DFT relaxed it. It started from the Crystallography Open Database's entry 4124705, which PET-MAD relaxed first."], "structure_relaxed_by_PET_MAD": {"cell_angstrom": [[6.364, 0.0, 0.0], [0.0, 13.677, 0.0], [0.0, 0.0, 28.109]], "elements": ["F", "F", "F", "F", "F", "F", "Y", "Y", "Y", "Y", "F", "F", "F", "F", "F", "F", "F", "F", "F", "F", "F", "F", "Y", "Y", "Y", "Y", "F", "F", "F", "F", "F", "F", "F", "F", "F", "F", "F", "F", "Y", "Y", "Y", "Y", "F", "F", "F", "F", "F", "F", "F", "F", "F", "F", "F", "F", "Y", "Y", "Y", "Y", "F", "F", "F", "F", "F", "F", "W", "W", "W", "W", "W", "W", "W", "W", "W", "W", "W", "W", "W", "W", "W", "W", "W", "W", "W", "W", "W", "W", "W", "W", "W", "W", "W", "W", "W", "W", "W", "W", "W", "W", "W", "W", "W", "W", "W", "W", "W", "W", "W", "W", "W", "W", "W", "W"], "positions_angstrom": [[2.521, 3.184, 5.501], [2.521, 10.023, 5.501], [2.522, 0.232, 5.5], [2.522, 7.071, 5.5], [0.271, 5.128, 6.167], [0.271, 11.967, 6.167], [3.981, 1.709, 6.3], [3.981, 8.547, 6.3], [2.376, 5.128, 6.665], [2.376, 11.966, 6.665], [6.081, 1.709, 6.825], [6.081, 8.548, 6.825], [4.338, 3.858, 6.897], [4.338, 10.697, 6.897], [4.338, 6.398, 6.897], [4.338, 13.237, 6.897], [1.156, 3.779, 8.04], [1.156, 10.618, 8.04], [1.156, 6.478, 8.039], [1.156, 13.316, 8.039], [3.018, 1.71, 8.199], [3.018, 8.548, 8.199], [5.627, 5.129, 8.245], [5.627, 11.967, 8.245], [0.832, 1.71, 8.853], [0.832, 8.548, 8.853], [3.321, 5.129, 8.955], [3.321, 11.967, 8.955], [5.308, 2.987, 9.094], [5.308, 9.826, 9.094], [5.308, 0.432, 9.094], [5.308, 7.271, 9.094], [2.213, 2.991, 10.251], [2.128, 9.811, 10.307], [2.127, 0.447, 10.305], [2.214, 7.268, 10.251], [0.264, 5.13, 10.45], [0.196, 11.967, 10.335], [4.053, 1.69, 10.546], [4.055, 8.568, 10.545], [2.502, 5.128, 10.971], [2.314, 11.968, 10.984], [6.234, 1.756, 11.159], [6.238, 8.505, 11.16], [4.343, 3.853, 11.481], [4.222, 10.71, 11.428], [4.344, 6.406, 11.476], [4.224, 13.228, 11.425], [1.388, 3.874, 12.524], [1.002, 10.736, 12.52], [1.39, 6.388, 12.523], [0.998, 13.201, 12.517], [3.068, 1.701, 12.526], [3.08, 8.554, 12.53], [5.844, 5.134, 12.706], [5.426, 11.971, 12.909], [1.012, 1.659, 13.086], [1.026, 8.601, 13.083], [4.058, 5.136, 13.925], [3.292, 11.986, 13.67], [5.778, 3.053, 13.744], [5.223, 9.815, 13.715], [5.232, 0.461, 13.712], [5.781, 7.224, 13.741], [4.559, 18.841, 15.962], [6.24, 21.067, 15.926], [4.806, 14.251, 15.863], [6.245, 16.61, 15.921], [7.813, 18.84, 16.054], [3.059, 21.184, 16.037], [4.807, 9.75, 15.858], [6.434, 12.004, 16.094], [7.949, 14.274, 16.068], [3.062, 16.492, 16.038], [7.944, 9.731, 16.063], [3.144, 12.001, 15.785], [3.108, 18.84, 18.166], [4.711, 21.127, 18.144], [3.148, 14.246, 18.15], [4.712, 16.554, 18.144], [6.29, 18.84, 18.153], [7.894, 21.128, 18.158], [3.147, 9.759, 18.148], [4.717, 12.002, 18.124], [6.298, 14.307, 18.149], [7.895, 16.553, 18.158], [6.298, 9.699, 18.146], [7.922, 12.002, 18.192], [4.712, 18.841, 20.374], [6.303, 21.121, 20.374], [4.712, 14.282, 20.374], [6.303, 16.562, 20.374], [7.894, 18.841, 20.374], [3.121, 21.121, 20.374], [4.712, 9.724, 20.374], [6.303, 12.003, 20.374], [7.894, 14.282, 20.374], [3.121, 16.562, 20.374], [7.894, 9.724, 20.374], [3.121, 12.003, 20.374], [3.121, 18.841, 22.609], [4.712, 21.121, 22.609], [3.121, 14.282, 22.609], [4.712, 16.562, 22.609], [6.303, 18.841, 22.609], [7.894, 21.121, 22.609], [3.121, 9.724, 22.609], [4.712, 12.003, 22.609], [6.303, 14.282, 22.609], [7.894, 16.562, 22.609], [6.303, 9.724, 22.609], [7.894, 12.003, 22.609]]}, "structure_relaxed_by_DFT": {"cell_angstrom": [[6.364, 0.0, 0.0], [0.0, 13.677, 0.0], [0.0, 0.0, 28.109]], "elements": ["F", "F", "F", "F", "F", "F", "Y", "Y", "Y", "Y", "F", "F", "F", "F", "F", "F", "F", "F", "F", "F", "F", "F", "Y", "Y", "Y", "Y", "F", "F", "F", "F", "F", "F", "F", "F", "F", "F", "F", "F", "Y", "Y", "Y", "Y", "F", "F", "F", "F", "F", "F", "F", "F", "F", "F", "F", "F", "Y", "Y", "Y", "Y", "F", "F", "F", "F", "F", "F", "W", "W", "W", "W", "W", "W", "W", "W", "W", "W", "W", "W", "W", "W", "W", "W", "W", "W", "W", "W", "W", "W", "W", "W", "W", "W", "W", "W", "W", "W", "W", "W", "W", "W", "W", "W", "W", "W", "W", "W", "W", "W", "W", "W", "W", "W", "W", "W"], "positions_angstrom": [[2.521, 3.184, 5.501], [2.521, 10.023, 5.501], [2.522, 0.232, 5.5], [2.522, 7.071, 5.5], [0.271, 5.128, 6.167], [0.271, 11.967, 6.167], [3.981, 1.709, 6.3], [3.981, 8.547, 6.3], [2.376, 5.128, 6.665], [2.376, 11.966, 6.665], [6.081, 1.709, 6.825], [6.081, 8.548, 6.825], [4.338, 3.858, 6.897], [4.338, 10.697, 6.897], [4.338, 6.398, 6.897], [4.338, 13.237, 6.897], [1.156, 3.779, 8.04], [1.156, 10.618, 8.04], [1.156, 6.478, 8.039], [1.156, 13.316, 8.039], [3.018, 1.71, 8.199], [3.018, 8.548, 8.199], [5.627, 5.129, 8.245], [5.627, 11.967, 8.245], [0.832, 1.71, 8.853], [0.832, 8.548, 8.853], [3.321, 5.129, 8.955], [3.321, 11.967, 8.955], [5.308, 2.987, 9.094], [5.308, 9.826, 9.094], [5.308, 0.432, 9.094], [5.308, 7.271, 9.094], [2.219, 2.998, 10.225], [2.136, 9.814, 10.284], [2.137, 0.445, 10.28], [2.219, 7.263, 10.226], [0.276, 5.132, 10.402], [0.244, 11.967, 10.265], [4.053, 1.69, 10.548], [4.054, 8.571, 10.548], [2.514, 5.13, 10.983], [2.331, 11.97, 11.02], [6.246, 1.762, 11.124], [6.246, 8.501, 11.124], [4.349, 3.854, 11.446], [4.24, 10.711, 11.387], [4.349, 6.409, 11.442], [4.242, 13.23, 11.384], [1.39, 3.873, 12.487], [0.976, 10.733, 12.454], [1.392, 6.391, 12.488], [0.972, 13.209, 12.45], [3.038, 1.709, 12.483], [3.047, 8.55, 12.487], [5.851, 5.136, 12.667], [5.414, 11.975, 12.913], [0.987, 1.642, 13.084], [0.995, 8.623, 13.078], [4.072, 5.141, 13.858], [3.27, 11.98, 13.566], [5.77, 3.059, 13.683], [5.197, 9.796, 13.643], [5.201, 0.486, 13.638], [5.77, 7.221, 13.679], [4.57, 18.828, 15.922], [6.236, 21.056, 15.901], [4.774, 14.232, 15.815], [6.237, 16.6, 15.9], [7.82, 18.828, 16.007], [3.039, 21.157, 15.968], [4.775, 9.746, 15.815], [6.392, 11.991, 16.019], [7.916, 14.251, 16.007], [3.038, 16.499, 15.968], [7.916, 9.727, 16.004], [3.121, 11.99, 15.775], [3.096, 18.828, 18.103], [4.69, 21.116, 18.069], [3.13, 14.241, 18.079], [4.69, 16.541, 18.068], [6.278, 18.828, 18.091], [7.878, 21.118, 18.091], [3.13, 9.74, 18.079], [4.702, 11.99, 18.06], [6.282, 14.276, 18.082], [7.878, 16.539, 18.091], [6.283, 9.705, 18.081], [7.913, 11.99, 18.121], [4.698, 18.829, 20.305], [6.289, 21.108, 20.305], [4.698, 14.27, 20.305], [6.289, 16.55, 20.305], [7.88, 18.829, 20.305], [3.107, 21.108, 20.305], [4.698, 9.711, 20.305], [6.289, 11.99, 20.305], [7.88, 14.27, 20.305], [3.107, 16.55, 20.305], [7.88, 9.711, 20.305], [3.107, 11.99, 20.305], [3.106, 18.829, 22.54], [4.698, 21.108, 22.54], [3.106, 14.27, 22.54], [4.698, 16.55, 22.54], [6.289, 18.829, 22.54], [7.88, 21.108, 22.54], [3.106, 9.711, 22.54], [4.698, 11.99, 22.54], [6.289, 14.27, 22.54], [7.88, 16.55, 22.54], [6.289, 9.711, 22.54], [7.88, 11.99, 22.54]]}, "run_times": ["search of a film's placings with PET-MAD (112 atoms): 117 s on 16 vCPUs (AMD EPYC).", "r²SCAN+rVV10 relaxation of a slab, 5 runs (48 to 112 atoms): 37 to 574 s each on 16 vCPUs (AMD EPYC, Intel Xeon).", "r²SCAN+rVV10 levels of a slab (112 atoms): 57 s on 16 vCPUs (AMD EPYC)."]}